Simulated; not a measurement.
{"formula": "CuBr", "space_group": "F-43m", "property": "the band gap in the modified Becke–Johnson potential, a semilocal stand-in for a hybrid", "method": {"name": "the mBJ potential, starting from the crystal as relaxed in r²SCAN", "program": "VASP 6.6.1", "run_in": "mBJ", "in_general": "Tran and Blaha's potential (2009) is made for gaps. It is self-consistent on the ground state's structure and magnetic order, without spin–orbit coupling. In our tests against measured gaps, it erred by 0.2 eV without bias for 29 common s–p semiconductors, where r²SCAN was 0.55 too low. mBJ averaged 0.7 too low for wide-gap insulators, 0.4 for empty d shells and 1.3 for copper(I). Open d shells can be far off. VASP gives the potential and its levels, and our own scripts find the band edges.", "caveats": ["The authors of mBJ fitted its two parameters to the measured band gaps of 23 solids, and this crystal may have been among them."]}, "values": {"band_gap_in_mBJ_in_eV": 1.92, "excess_of_the_least_direct_gap_over_the_band_gap_in_mBJ_in_eV": 0}, "structure": {"cell": {"a": 5.656}, "sites": [["Cu", "4a", 0, 0, 0], ["Br", "4c", 0.25, 0.25, 0.25]], "relaxed_in": "r²SCAN", "starting_structure": "a measured one from the Crystallography Open Database"}, "notes_on_the_results": {"notes": ["Band gap in mBJ, by VASP, on the structure that r²SCAN gave: 1.92 eV, direct, at Γ.", "The potential's strength c, which follows from the cell's mean of |∇ρ|/ρ, is 1.32. Becke and Johnson's own potential has c = 1.", "Band gap in r²SCAN itself, by our DFT code in the ground state: 0.90 eV, direct, at Γ."]}, "run_times": {"this_calculation": ["VASP, mBJ ground state and band-edge search (2 atoms, 432 k-points): 49 s on 16 vCPUs (Intel Xeon)."]}}